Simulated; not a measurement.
{"material": "amorphous Al₀.₇Zr₀.₃O₁.₂N₀.₃ on Ge", "family": "amorphous insulators on silicon, germanium and other cubic channels", "design": {"channel": "Ge", "host": "Al", "guest": "Zr", "share": 0.3, "nitrogen": 0.2}, "what": "one periodic stack of amorphous Al₀.₇Zr₀.₃O₁.₂N₀.₃ and Ge(001), with two interfaces", "formula": "Al40Zr17Ge88N20O80", "method": "A stack is periodic, with two abrupt interfaces on Ge(001), and has no native oxide, interlayer, hydrogen or fixed charge. The insulator has just enough extra anions to take the electrons of the faces' cut bonds. The insulator was melted and quenched between the faces by the learned potential PET-MAD, with every mass set to 25 u, under restraints that keep the channel whole, its back bonds free of anions, the anions apart and the film unpolarised. Then r²SCAN relaxed it for up to about eight steps at one k-point, with the channel's inner planes held, and lined up the two sides by the potentials at their atoms. The insulator's edges are medians over 6 cells of the glass alone, which PET-MAD quenched and r²SCAN relaxed. They are from PBE0 with 1/ε∞ of exact exchange, in one snapshot of PET-MAD's zero-point and 300 K vibrations. The channel's edges are HSE06's at r²SCAN's lattice, with the valence edge raised as spin–orbit coupling raises r²SCAN's. The code is our DFT code, but for the channel's lattice and spin–orbit shift and the glass's ε∞, which are VASP's.", "check_against_measurements": {"summary": "This method failed its check, against internal photoemission from one group on 12 channels and photoemission from seven groups on silicon. Between channels, a change in the insulator's conduction edge over the channel's valence edge was 0.68 eV off (root mean square), where 0.5 was allowed and predicting no change gives 0.70. A change of insulator was 0.69 eV off for electrons, against 0.64, and 0.87 for holes, against 0.92. Without silica, both were about twice as far off as predicting no change. Against internal photoemission, the conduction edges of insulators other than silica lay 0.5 eV too low on silicon, on average, and 0.5 eV too high on germanium. Barriers for holes were 0.7 eV too high on average, and Al₂O₃'s and HfO₂'s on silicon 0.9 to 2.3 eV too high. Nine of the alloy channels weren't compared, SiGe among them. The channel's gap, which the barrier for electrons subtracts, is unchecked, as are the density, the permittivity and the bonds.", "properties": {}}, "caveats": ["The potential feels no long-range field, and it sets where the ions near the interface end up, and so the interface's dipole. Melting eight pairs again in r²SCAN moved their mean barriers by up to 0.7 eV, and the standard errors leave that out.", "A stack has a gap if r²SCAN gives it over 0.3 eV at its one k-point. The others are averaged in, and the mean is unsound if they are the majority.", "By our own rule, a cell is partly crystallised if its cations' strongest Bragg peak is over half a perfect crystal's. Glassy ones have 0.15 to 0.4 of it, and some lie between.", "The hybrid's gaps of these glasses can miss those of real films by about 2 eV either way. Silica's is 9.9 eV against a measured 8.9 (Afanas'ev and Stesmans, 2000)."], "against_photoemission": "This very pair wasn't compared. In the check's Al₂O₃ on Ge, the insulator's conduction edge over the channel's valence edge is 0.58 eV above one group's measured value, and the barrier for holes is 0.48 eV above what follows from that group's gap of the insulator. Nitrogen moves the valence edge, and this design may miss by another amount.", "this_stack": {"electron_barrier_ev": 1.758, "hole_barrier_ev": 2.804, "r2scan_gap_at_one_k_point_ev": 0.772}, "mean_of_all_stacks": {"electron_barrier_ev": 2.016, "hole_barrier_ev": 2.547, "percent_with_a_gap": 70.0}, "partly_crystallised": false, "strongest_bragg_peak_of_the_cations": 0.159, "mean_atom_of_the_channel_faces": {"bonds_to_insulator_anions": 2.0, "bonds_to_insulator_cations": 0.125, "bonds_along_the_face": 0.0, "share_with_under_four_bonds": 0.0}, "largest_force_left_ev_angstrom": 0.079, "quench_ps": 14.1, "structure_from_learned_potential": {"lattice_angstrom": [[11.361, 0.0, 0.0], [0.0, 11.361, 0.0], [0.0, 0.0, 31.629]], "sites_fractional": [["Ge", 0.9942, 0.9996, 0.4552], ["Ge", 0.2779, 0.2931, 0.4467], ["Ge", 0.0043, 0.5028, 0.4407], ["Ge", 0.2051, 0.7027, 0.4565], ["Ge", 0.4617, 0.0135, 0.4588], ["Ge", 0.7963, 0.3015, 0.4476], ["Ge", 0.4965, 0.4866, 0.4433], ["Ge", 0.7597, 0.7874, 0.4494], ["Ge", 0.1337, 0.3822, 0.3988], ["Ge", 0.374, 0.1397, 0.4043], ["Ge", 0.1237, 0.8711, 0.4107], ["Ge", 0.3715, 0.6309, 0.4074], ["Ge", 0.6383, 0.3794, 0.4012], ["Ge", 0.8862, 0.1373, 0.4075], ["Ge", 0.6087, 0.8989, 0.4105], ["Ge", 0.8744, 0.6413, 0.4046], ["Ge", 0.006, 0.2518, 0.3588], ["Ge", 0.2509, 0.0004, 0.3629], ["Ge", 0.0041, 0.7575, 0.3598], ["Ge", 0.2568, 0.5094, 0.3577], ["Ge", 0.5076, 0.2519, 0.3591], ["Ge", 0.7515, 0.0074, 0.3633], ["Ge", 0.5007, 0.758, 0.3629], ["Ge", 0.7555, 0.5105, 0.3587], ["Ge", 0.125, 0.125, 0.3143], ["Ge", 0.375, 0.375, 0.3143], ["Ge", 0.125, 0.625, 0.3143], ["Ge", 0.375, 0.875, 0.3143], ["Ge", 0.625, 0.125, 0.3143], ["Ge", 0.875, 0.375, 0.3143], ["Ge", 0.625, 0.625, 0.3143], ["Ge", 0.875, 0.875, 0.3143], ["Ge", 0.0, 0.0, 0.2694], ["Ge", 0.25, 0.25, 0.2694], ["Ge", 0.0, 0.5, 0.2694], ["Ge", 0.25, 0.75, 0.2694], ["Ge", 0.5, 0.0, 0.2694], ["Ge", 0.75, 0.25, 0.2694], ["Ge", 0.5, 0.5, 0.2694], ["Ge", 0.75, 0.75, 0.2694], ["Ge", 0.125, 0.375, 0.2245], ["Ge", 0.375, 0.125, 0.2245], ["Ge", 0.125, 0.875, 0.2245], ["Ge", 0.375, 0.625, 0.2245], ["Ge", 0.625, 0.375, 0.2245], ["Ge", 0.875, 0.125, 0.2245], ["Ge", 0.625, 0.875, 0.2245], ["Ge", 0.875, 0.625, 0.2245], ["Ge", 0.0, 0.25, 0.1796], ["Ge", 0.25, 0.0, 0.1796], ["Ge", 0.0, 0.75, 0.1796], ["Ge", 0.25, 0.5, 0.1796], ["Ge", 0.5, 0.25, 0.1796], ["Ge", 0.75, 0.0, 0.1796], ["Ge", 0.5, 0.75, 0.1796], ["Ge", 0.75, 0.5, 0.1796], ["Ge", 0.125, 0.125, 0.1347], ["Ge", 0.375, 0.375, 0.1347], ["Ge", 0.125, 0.625, 0.1347], ["Ge", 0.375, 0.875, 0.1347], ["Ge", 0.625, 0.125, 0.1347], ["Ge", 0.875, 0.375, 0.1347], ["Ge", 0.625, 0.625, 0.1347], ["Ge", 0.875, 0.875, 0.1347], ["Ge", 0.0047, 0.0077, 0.0881], ["Ge", 0.2501, 0.2529, 0.0855], ["Ge", 0.9991, 0.4991, 0.0938], ["Ge", 0.2582, 0.7533, 0.0891], ["Ge", 0.5012, 0.0017, 0.0863], ["Ge", 0.7489, 0.249, 0.0861], ["Ge", 0.5001, 0.4976, 0.0876], ["Ge", 0.7499, 0.7476, 0.0909], ["Ge", 0.1223, 0.3975, 0.0446], ["Ge", 0.3841, 0.1332, 0.0385], ["Ge", 0.1447, 0.8907, 0.0456], ["Ge", 0.3857, 0.6325, 0.0426], ["Ge", 0.6199, 0.3742, 0.0395], ["Ge", 0.8871, 0.1366, 0.0392], ["Ge", 0.636, 0.8717, 0.0432], ["Ge", 0.8778, 0.6198, 0.05], ["Ge", 0.9625, 0.3265, 0.995], ["Ge", 0.2522, 0.0256, 0.9916], ["Ge", 0.0169, 0.7468, 0.0144], ["Ge", 0.2196, 0.5555, 0.0015], ["Ge", 0.5233, 0.2328, 0.986], ["Ge", 0.8077, 0.95, 0.0051], ["Ge", 0.5374, 0.727, 0.9949], ["Ge", 0.7579, 0.4996, 0.0], ["N", 0.5811, 0.5892, 0.6851], ["Al", 0.5702, 0.4212, 0.6809], ["O", 0.5465, 0.6399, 0.7666], ["O", 0.8616, 0.3091, 0.7708], ["Al", 0.2033, 0.6489, 0.7793], ["N", 0.2357, 0.76, 0.8983], ["O", 0.0914, 0.5784, 0.8107], ["O", 0.5712, 0.2817, 0.5601], ["O", 0.3724, 0.99, 0.6556], ["Al", 0.0105, 0.9218, 0.6008], ["O", 0.9343, 0.021, 0.6388], ["O", 0.0491, 0.9848, 0.9304], ["O", 0.5341, 0.6741, 0.8525], ["O", 0.3009, 0.1465, 0.8471], ["Al", 0.378, 0.922, 0.7069], ["N", 0.5167, 0.2267, 0.9251], ["O", 0.3391, 0.9809, 0.9454], ["Al", 0.9214, 0.8917, 0.9313], ["O", 0.7319, 0.2539, 0.4938], ["O", 0.3563, 0.9042, 0.4733], ["O", 0.9416, 0.8088, 0.6774], ["O", 0.8827, 0.6312, 0.8348], ["Zr", 0.6255, 0.6299, 0.5375], ["Al", 0.3559, 0.4721, 0.8719], ["N", 0.4951, 0.7549, 0.9406], ["O", 0.7831, 0.9661, 0.9478], ["O", 0.229, 0.7362, 0.5153], ["O", 0.5425, 0.9395, 0.7134], ["N", 0.3422, 0.1592, 0.5813], ["Al", 0.1502, 0.4263, 0.926], ["Al", 0.0097, 0.6355, 0.6204], ["N", 0.2098, 0.3963, 0.8715], ["Zr", 0.7858, 0.2488, 0.7204], ["O", 0.0239, 0.3812, 0.6359], ["O", 0.8214, 0.9727, 0.7335], ["O", 0.7077, 0.4065, 0.712], ["Al", 0.8612, 0.9355, 0.6802], ["Zr", 0.4229, 0.6259, 0.7194], ["Al", 0.3538, 0.5062, 0.618], ["O", 0.7366, 0.2559, 0.881], ["O", 0.8754, 0.1031, 0.8099], ["N", 0.2148, 0.2321, 0.4915], ["N", 0.4808, 0.5428, 0.581], ["O", 0.2508, 0.4046, 0.599], ["O", 0.9681, 0.7566, 0.9055], ["Zr", 0.6884, 0.1008, 0.8205], ["O", 0.0689, 0.5455, 0.9042], ["Al", 0.0987, 0.407, 0.5888], ["O", 0.7098, 0.7599, 0.7201], ["Al", 0.2924, 0.0223, 0.6087], ["Al", 0.8744, 0.7823, 0.8589], ["O", 0.5091, 0.808, 0.6243], ["O", 0.3922, 0.3891, 0.4659], ["O", 0.6452, 0.1681, 0.7585], ["Al", 0.3167, 0.2728, 0.6219], ["Al", 0.3529, 0.8331, 0.5218], ["O", 0.3203, 0.258, 0.7716], ["Al", 0.8717, 0.3244, 0.9083], ["O", 0.0521, 0.7713, 0.594], ["O", 0.8894, 0.1772, 0.931], ["O", 0.6974, 0.5096, 0.8006], ["O", 0.6581, 0.6097, 0.9743], ["O", 0.2104, 0.2085, 0.6551], ["Zr", 0.6077, 0.6315, 0.9096], ["Al", 0.0484, 0.145, 0.9376], ["O", 0.4783, 0.3826, 0.731], ["Al", 0.0646, 0.4838, 0.8531], ["Al", 0.0942, 0.6909, 0.5439], ["N", 0.652, 0.934, 0.7988], ["Zr", 0.7749, 0.0658, 0.6015], ["Zr", 0.4676, 0.1872, 0.7447], ["N", 0.5867, 0.0363, 0.59], ["O", 0.8606, 0.9099, 0.4707], ["O", 0.9225, 0.8256, 0.8024], ["Al", 0.7612, 0.5226, 0.6098], ["Zr", 0.5745, 0.3427, 0.8768], ["O", 0.0869, 0.7138, 0.7499], ["O", 0.2868, 0.7535, 0.8032], ["O", 0.904, 0.4062, 0.4677], ["O", 0.0826, 0.1543, 0.8822], ["O", 0.4786, 0.4856, 0.9062], ["Al", 0.2669, 0.8362, 0.8479], ["N", 0.6237, 0.0247, 0.879], ["Zr", 0.4401, 0.0865, 0.8823], ["Al", 0.9254, 0.9722, 0.7789], ["O", 0.5798, 0.5524, 0.4834], ["N", 0.9306, 0.3815, 0.8536], ["Zr", 0.5645, 0.0412, 0.6585], ["Al", 0.8711, 0.839, 0.5227], ["O", 0.8102, 0.2132, 0.5762], ["Al", 0.3733, 0.4051, 0.7742], ["Al", 0.2486, 0.6826, 0.6622], ["Al", 0.6752, 0.8974, 0.7432], ["O", 0.9827, 0.7442, 0.514], ["O", 0.9048, 0.9393, 0.873], ["O", 0.05, 0.0275, 0.5058], ["O", 0.5034, 0.0723, 0.5076], ["Al", 0.1839, 0.2444, 0.8546], ["O", 0.7404, 0.7562, 0.5063], ["O", 0.0644, 0.0189, 0.7605], ["N", 0.3292, 0.7708, 0.7017], ["N", 0.4475, 0.4425, 0.8255], ["O", 0.0737, 0.2582, 0.5725], ["O", 0.7254, 0.7636, 0.8818], ["O", 0.7285, 0.4596, 0.5575], ["Al", 0.4908, 0.1459, 0.5563], ["O", 0.0486, 0.317, 0.9428], ["O", 0.8909, 0.6175, 0.7414], ["N", 0.8437, 0.4037, 0.9634], ["O", 0.8777, 0.9321, 0.5674], ["O", 0.4893, 0.1814, 0.6849], ["O", 0.5348, 0.2023, 0.8358], ["N", 0.9131, 0.8391, 0.9873], ["O", 0.663, 0.4149, 0.6328], ["N", 0.4104, 0.9095, 0.8667], ["Al", 0.5108, 0.9, 0.5765], ["Al", 0.5505, 0.5642, 0.8143], ["O", 0.3511, 0.9224, 0.569], ["Al", 0.3636, 0.8376, 0.9208], ["O", 0.6477, 0.1341, 0.9864], ["O", 0.1118, 0.58, 0.4735], ["O", 0.4444, 0.3675, 0.6362], ["Al", 0.9453, 0.253, 0.8115], ["O", 0.1619, 0.1437, 0.9757], ["O", 0.3434, 0.0331, 0.7468], ["O", 0.7226, 0.9159, 0.6527], ["Al", 0.9686, 0.6742, 0.7882], ["Zr", 0.1641, 0.1425, 0.5378], ["Zr", 0.7082, 0.5823, 0.7377], ["N", 0.7023, 0.6713, 0.5962], ["O", 0.7029, 0.486, 0.8828], ["O", 0.2939, 0.6706, 0.6081], ["O", 0.9366, 0.2103, 0.6937], ["O", 0.3278, 0.5466, 0.6716], ["O", 0.1015, 0.2293, 0.8064], ["N", 0.4932, 0.7689, 0.5411], ["Zr", 0.6575, 0.7388, 0.6515], ["Al", 0.9957, 0.6906, 0.7057], ["O", 0.0993, 0.6419, 0.6663], ["O", 0.3, 0.5376, 0.7598], ["O", 0.2651, 0.4716, 0.9569], ["Al", 0.0518, 0.9981, 0.8739], ["Al", 0.7244, 0.3066, 0.5443], ["Zr", 0.0401, 0.2134, 0.6436], ["Al", 0.8086, 0.4955, 0.8405], ["Zr", 0.5858, 0.8586, 0.8525], ["Al", 0.4388, 0.6951, 0.5905], ["O", 0.1611, 0.9563, 0.8363], ["O", 0.7151, 0.1402, 0.6595], ["O", 0.879, 0.5789, 0.6388], ["O", 0.0677, 0.5564, 0.5741], ["Al", 0.1048, 0.692, 0.9207], ["N", 0.1154, 0.6631, 0.9792], ["Zr", 0.2044, 0.0822, 0.7862], ["Al", 0.5514, 0.4035, 0.594], ["Zr", 0.7102, 0.1184, 0.9274], ["O", 0.138, 0.0116, 0.5975]]}, "structure_after_r2scan": {"lattice_angstrom": [[11.361, 0.0, 0.0], [0.0, 11.361, 0.0], [0.0, 0.0, 31.629]], "sites_fractional": [["Ge", 0.9872, 0.9877, 0.4537], ["Ge", 0.2694, 0.2837, 0.4468], ["Ge", 0.9949, 0.4974, 0.4406], ["Ge", 0.1973, 0.6936, 0.4551], ["Ge", 0.4557, 0.0017, 0.4571], ["Ge", 0.7901, 0.2938, 0.4475], ["Ge", 0.4882, 0.4759, 0.443], ["Ge", 0.7523, 0.7802, 0.4476], ["Ge", 0.1283, 0.3789, 0.3997], ["Ge", 0.3678, 0.1339, 0.4047], ["Ge", 0.1174, 0.8624, 0.4101], ["Ge", 0.3673, 0.6236, 0.4081], ["Ge", 0.6331, 0.3736, 0.4012], ["Ge", 0.8837, 0.1326, 0.4077], ["Ge", 0.6047, 0.8933, 0.4096], ["Ge", 0.8679, 0.636, 0.4043], ["Ge", 0.0032, 0.2488, 0.3583], ["Ge", 0.2469, 0.9954, 0.3622], ["Ge", 0.9986, 0.7514, 0.3589], ["Ge", 0.2523, 0.5048, 0.3576], ["Ge", 0.5029, 0.2462, 0.3588], ["Ge", 0.7493, 0.0044, 0.3627], ["Ge", 0.496, 0.7528, 0.3623], ["Ge", 0.7502, 0.5048, 0.3582], ["Ge", 0.125, 0.125, 0.3143], ["Ge", 0.375, 0.375, 0.3143], ["Ge", 0.125, 0.625, 0.3143], ["Ge", 0.375, 0.875, 0.3143], ["Ge", 0.625, 0.125, 0.3143], ["Ge", 0.875, 0.375, 0.3143], ["Ge", 0.625, 0.625, 0.3143], ["Ge", 0.875, 0.875, 0.3143], ["Ge", 0.0, 0.0, 0.2694], ["Ge", 0.25, 0.25, 0.2694], ["Ge", 0.0, 0.5, 0.2694], ["Ge", 0.25, 0.75, 0.2694], ["Ge", 0.5, 0.0, 0.2694], ["Ge", 0.75, 0.25, 0.2694], ["Ge", 0.5, 0.5, 0.2694], ["Ge", 0.75, 0.75, 0.2694], ["Ge", 0.125, 0.375, 0.2245], ["Ge", 0.375, 0.125, 0.2245], ["Ge", 0.125, 0.875, 0.2245], ["Ge", 0.375, 0.625, 0.2245], ["Ge", 0.625, 0.375, 0.2245], ["Ge", 0.875, 0.125, 0.2245], ["Ge", 0.625, 0.875, 0.2245], ["Ge", 0.875, 0.625, 0.2245], ["Ge", 0.0, 0.25, 0.1796], ["Ge", 0.25, 0.0, 0.1796], ["Ge", 0.0, 0.75, 0.1796], ["Ge", 0.25, 0.5, 0.1796], ["Ge", 0.5, 0.25, 0.1796], ["Ge", 0.75, 0.0, 0.1796], ["Ge", 0.5, 0.75, 0.1796], ["Ge", 0.75, 0.5, 0.1796], ["Ge", 0.125, 0.125, 0.1347], ["Ge", 0.375, 0.375, 0.1347], ["Ge", 0.125, 0.625, 0.1347], ["Ge", 0.375, 0.875, 0.1347], ["Ge", 0.625, 0.125, 0.1347], ["Ge", 0.875, 0.375, 0.1347], ["Ge", 0.625, 0.625, 0.1347], ["Ge", 0.875, 0.875, 0.1347], ["Ge", 0.0048, 0.0067, 0.088], ["Ge", 0.2482, 0.2507, 0.0861], ["Ge", 0.9987, 0.4973, 0.0936], ["Ge", 0.2589, 0.751, 0.0894], ["Ge", 0.5001, 0.9993, 0.0866], ["Ge", 0.748, 0.2455, 0.0862], ["Ge", 0.4992, 0.4951, 0.0881], ["Ge", 0.7483, 0.746, 0.0911], ["Ge", 0.116, 0.3881, 0.0443], ["Ge", 0.3747, 0.1241, 0.0392], ["Ge", 0.1382, 0.8804, 0.0461], ["Ge", 0.3778, 0.6225, 0.0423], ["Ge", 0.6146, 0.3669, 0.0399], ["Ge", 0.8793, 0.1263, 0.0385], ["Ge", 0.6282, 0.8644, 0.043], ["Ge", 0.8715, 0.6134, 0.0502], ["Ge", 0.9527, 0.3141, 0.9962], ["Ge", 0.2433, 0.0126, 0.9926], ["Ge", 0.0098, 0.738, 0.0151], ["Ge", 0.21, 0.5438, 0.0012], ["Ge", 0.5145, 0.2199, 0.9881], ["Ge", 0.7999, 0.9386, 0.0056], ["Ge", 0.5287, 0.7173, 0.9951], ["Ge", 0.7503, 0.4919, 0.0009], ["N", 0.5633, 0.5692, 0.6851], ["Al", 0.5529, 0.4016, 0.6797], ["O", 0.5262, 0.6173, 0.7667], ["O", 0.8404, 0.2844, 0.7716], ["Al", 0.1841, 0.629, 0.7796], ["N", 0.22, 0.7435, 0.8991], ["O", 0.0731, 0.5593, 0.8115], ["O", 0.5589, 0.2656, 0.5596], ["O", 0.3554, 0.9696, 0.6547], ["Al", 0.9965, 0.9054, 0.5997], ["O", 0.919, 0.9998, 0.639], ["O", 0.0323, 0.9683, 0.9311], ["O", 0.5171, 0.6561, 0.853], ["O", 0.2836, 0.126, 0.8478], ["Al", 0.3605, 0.9026, 0.7061], ["N", 0.4995, 0.2098, 0.9274], ["O", 0.328, 0.9663, 0.9458], ["Al", 0.9058, 0.8736, 0.9316], ["O", 0.7257, 0.2427, 0.4933], ["O", 0.3501, 0.8909, 0.4707], ["O", 0.92, 0.7867, 0.6786], ["O", 0.8658, 0.6113, 0.8355], ["Zr", 0.6164, 0.6178, 0.5369], ["Al", 0.3378, 0.4558, 0.8724], ["N", 0.4816, 0.7408, 0.9409], ["O", 0.7679, 0.9492, 0.9482], ["O", 0.2177, 0.7271, 0.5137], ["O", 0.5241, 0.9208, 0.7128], ["N", 0.3299, 0.1416, 0.5814], ["Al", 0.1359, 0.4087, 0.9267], ["Al", 0.9965, 0.6188, 0.6185], ["N", 0.1928, 0.3771, 0.8718], ["Zr", 0.7672, 0.2283, 0.72], ["O", 0.0146, 0.3659, 0.6351], ["O", 0.8013, 0.9543, 0.7336], ["O", 0.6865, 0.3847, 0.7125], ["Al", 0.8441, 0.9155, 0.6803], ["Zr", 0.4039, 0.6034, 0.7191], ["Al", 0.3401, 0.49, 0.6168], ["O", 0.7192, 0.2407, 0.8836], ["O", 0.8545, 0.0822, 0.8111], ["N", 0.2069, 0.2197, 0.4917], ["N", 0.4674, 0.5277, 0.5807], ["O", 0.239, 0.3863, 0.5979], ["O", 0.9519, 0.737, 0.9064], ["Zr", 0.667, 0.0835, 0.8201], ["O", 0.0531, 0.5271, 0.9051], ["Al", 0.0874, 0.3903, 0.5874], ["O", 0.6881, 0.7404, 0.7208], ["Al", 0.2791, 0.0031, 0.6074], ["Al", 0.8585, 0.7628, 0.8595], ["O", 0.493, 0.7905, 0.6226], ["O", 0.3849, 0.3784, 0.4659], ["O", 0.6209, 0.1496, 0.7584], ["Al", 0.3037, 0.2553, 0.622], ["Al", 0.3438, 0.8209, 0.5194], ["O", 0.3011, 0.2385, 0.7715], ["Al", 0.8545, 0.3093, 0.9098], ["O", 0.0378, 0.7548, 0.5925], ["O", 0.8736, 0.1623, 0.9323], ["O", 0.6793, 0.4909, 0.8015], ["O", 0.6475, 0.5994, 0.9746], ["O", 0.1961, 0.1938, 0.6553], ["Zr", 0.5902, 0.613, 0.9101], ["Al", 0.0329, 0.1279, 0.9388], ["O", 0.4564, 0.3633, 0.7301], ["Al", 0.0467, 0.4649, 0.854], ["Al", 0.0824, 0.6727, 0.5409], ["N", 0.6311, 0.9163, 0.7991], ["Zr", 0.7604, 0.0483, 0.6017], ["Zr", 0.4458, 0.1706, 0.7421], ["N", 0.5739, 0.0192, 0.5896], ["O", 0.8531, 0.8993, 0.4694], ["O", 0.9021, 0.805, 0.8023], ["Al", 0.7481, 0.5052, 0.6096], ["Zr", 0.5558, 0.3243, 0.8787], ["O", 0.0675, 0.6909, 0.7496], ["O", 0.2673, 0.7333, 0.8038], ["O", 0.8966, 0.3998, 0.4678], ["O", 0.0663, 0.1366, 0.8833], ["O", 0.4616, 0.4693, 0.9066], ["Al", 0.2498, 0.8172, 0.8483], ["N", 0.6064, 0.0075, 0.8795], ["Zr", 0.4213, 0.0676, 0.8841], ["Al", 0.9045, 0.9522, 0.7795], ["O", 0.5718, 0.5365, 0.4842], ["N", 0.9125, 0.3625, 0.8545], ["Zr", 0.5481, 0.0214, 0.6576], ["Al", 0.86, 0.8267, 0.5212], ["O", 0.7951, 0.1965, 0.577], ["Al", 0.3537, 0.3855, 0.7746], ["Al", 0.2328, 0.6642, 0.6612], ["Al", 0.6551, 0.8785, 0.7434], ["O", 0.9682, 0.7282, 0.513], ["O", 0.8909, 0.919, 0.8732], ["O", 0.0433, 0.0125, 0.5045], ["O", 0.494, 0.0548, 0.5075], ["Al", 0.1671, 0.2247, 0.8547], ["O", 0.7282, 0.746, 0.5042], ["O", 0.0441, 0.9991, 0.7614], ["N", 0.3138, 0.7501, 0.7014], ["N", 0.4281, 0.4243, 0.8259], ["O", 0.0599, 0.2418, 0.5718], ["O", 0.7097, 0.745, 0.8818], ["O", 0.7162, 0.4439, 0.5575], ["Al", 0.4784, 0.1299, 0.5558], ["O", 0.0374, 0.2987, 0.9445], ["O", 0.8713, 0.5959, 0.7415], ["N", 0.8352, 0.3932, 0.9647], ["O", 0.8648, 0.9182, 0.5662], ["O", 0.4717, 0.1639, 0.6823], ["O", 0.5172, 0.1858, 0.8386], ["N", 0.902, 0.8267, 0.988], ["O", 0.6487, 0.3985, 0.6323], ["N", 0.3932, 0.8916, 0.8674], ["Al", 0.4989, 0.8828, 0.5752], ["Al", 0.5322, 0.5452, 0.8149], ["O", 0.3396, 0.9065, 0.5672], ["Al", 0.3479, 0.8208, 0.9213], ["O", 0.6381, 0.1214, 0.9878], ["O", 0.1042, 0.5721, 0.474], ["O", 0.431, 0.352, 0.6357], ["Al", 0.9261, 0.2322, 0.8125], ["O", 0.1478, 0.1251, 0.9766], ["O", 0.3234, 0.0145, 0.7454], ["O", 0.7056, 0.8968, 0.6527], ["Al", 0.9493, 0.6538, 0.7882], ["Zr", 0.154, 0.1286, 0.537], ["Zr", 0.6883, 0.5623, 0.7381], ["N", 0.6886, 0.6548, 0.597], ["O", 0.6868, 0.4682, 0.8842], ["O", 0.2793, 0.6524, 0.6073], ["O", 0.918, 0.1959, 0.6923], ["O", 0.31, 0.5275, 0.6706], ["O", 0.0819, 0.2078, 0.8071], ["N", 0.4815, 0.7525, 0.5397], ["Zr", 0.6376, 0.7207, 0.6516], ["Al", 0.9772, 0.6675, 0.7051], ["O", 0.0832, 0.6262, 0.6653], ["O", 0.2794, 0.517, 0.76], ["O", 0.2518, 0.4586, 0.9562], ["Al", 0.0364, 0.9807, 0.8748], ["Al", 0.7123, 0.2909, 0.5442], ["Zr", 0.0267, 0.1994, 0.6432], ["Al", 0.7902, 0.4768, 0.8413], ["Zr", 0.5699, 0.8416, 0.8537], ["Al", 0.4222, 0.6786, 0.5882], ["O", 0.1438, 0.9373, 0.8369], ["O", 0.6988, 0.1196, 0.66], ["O", 0.8689, 0.5566, 0.6373], ["O", 0.057, 0.5397, 0.5724], ["Al", 0.0897, 0.6741, 0.9213], ["N", 0.105, 0.6507, 0.9798], ["Zr", 0.1859, 0.0618, 0.786], ["Al", 0.538, 0.3885, 0.593], ["Zr", 0.6954, 0.1008, 0.9284], ["O", 0.1243, 0.9943, 0.5971]]}, "definitions": "The barrier for holes is the channel's valence edge less the insulator's, and that for electrons is the insulator's conduction edge less the channel's. By our own rule, the glass's valence edge passes over one filled level for every 20 anions, which in oxides usually puts it 0.2 to 0.7 eV under the highest, and with nitrogen can put it further. Its conduction edge passes over up to as many empty levels that are spread over fewer than ten atoms.", "run_times": ["r²SCAN and HSE06 on the channel's crystal in our DFT code (8 atoms): 44 s on 16 vCPUs (Intel Xeon).", "melt, quench and vibrations of the glass with PET-MAD, 6 runs (115 atoms): 2,243 to 3,361 s each on 4 vCPUs (AMD EPYC).", "r²SCAN relaxation of the glass in our DFT code, 6 runs (115 atoms): 124 to 427 s each on 16 vCPUs (AMD EPYC).", "levels of the glass in our DFT code, once with HSE06 and twice with dielectric-dependent PBE0, 6 runs (115 atoms): 169 to 324 s each on 16 vCPUs (AMD EPYC, Intel Xeon).", "melt and quench of the insulator on the channel with PET-MAD, 10 runs (245 atoms): 569 to 1,751 s each on 16 vCPUs (AMD EPYC, Intel Xeon).", "r²SCAN relaxation of the stack in our DFT code, 10 runs (245 atoms): 228 to 1,145 s each on 16 vCPUs (AMD EPYC, Intel Xeon)."]}